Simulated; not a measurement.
{"formula": "InP", "space_group": "F-43m", "property": "a dopant's or impurity's charge states, levels and formation energy", "of": {"defect": "Ta on In's site"}, "series": ["Guests on In's site in InP (F-43m)", "Ta on In's site in different crystals"], "results": {"r²SCAN+rVV10": {"method": {"name": "r²SCAN+rVV10 supercell at one k-point, searched from several starting structures in PBEsol, corrected for its size, and set against HSE06's band edges, with the energies of the states that are stable or nearly so from a larger supercell of 128 atoms at four k-points", "program": "VASP 6.6.1 for the supercells and the alignment of the band edges, and our DFT code for the host's permittivities, gap in HSE06 and competing phases, with our own scripts for the search, the relaxations and the size correction", "known_error": "As it's run here, against 33 measured levels of 4d and 5d metals on a site (21 in Si or Ge), this method was 0.18 eV off on average, or 14% of the gap (35% at worst), and mostly too high, where guessing mid-gap is 26% off. Any that it didn't find in the gap (5) count as at its edge. That passed our mark. The tests of the method as it's run here weren't blind: the calculation, and our rules for which values count, were refined after results on those cases had been seen, though nothing was fitted to them. Formation energies were checked only for 8 interstitial 3d metals in Si, and were 0.43 eV (16%) from measured ones on average, and mostly too low.", "formation_energies": "They are VASP's, all raised by 0.02 eV, which is our DFT code's difference from it on single points at a charge of +1, each with its own elements. That is because VASP's PAW files here are lighter."}, "values": {"host_band_gap_in_HSE06_eV": 1.42, "stable_charges": [2, 1, 0], "transition_levels": [{"charges": "+2/+1", "above_valence_band_eV": 0.57, "below_conduction_band_eV": 0.84}, {"charges": "+1/0", "above_valence_band_eV": 0.92, "below_conduction_band_eV": 0.5}], "formation_energy_with_fermi_level_at_valence_band_top_eV": {"+2": 1.38, "+1": 1.96, "0": 2.87, "-1": 4.83}, "formation_energy_with_fermi_level_in_mid_gap_eV": 2.66, "growth_for_these_energies": {"favours_the_defect": "most", "chemical_potentials_from_elements_at_0_K_eV": {"Ta": -1.86, "In": -0.48}, "in_equilibrium_with": ["solid TaP from the Materials Project"]}, "unpaired_electrons": {"+2": 0, "+1": 1, "0": 2}}, "bader_charges": {"method": "Bader's partition of r²SCAN+rVV10's density in our DFT code, on VASP's structures and spins, in units of e. They are usually much smaller than formal charges.", "by_the_cell's_charge": {"+2": {"guest": 1.74, "atom_that_it_replaces": 0.97, "nearest_neighbours": [{"element": "P", "count": 4, "mean_charge": -1.05, "in_the_perfect_crystal": -0.97}]}, "+1": {"guest": 1.61, "atom_that_it_replaces": 0.97, "nearest_neighbours": [{"element": "P", "count": 4, "mean_charge": -1.06, "in_the_perfect_crystal": -0.97}]}, "0": {"guest": 1.44, "atom_that_it_replaces": 0.97, "nearest_neighbours": [{"element": "P", "count": 4, "mean_charge": -1.07, "in_the_perfect_crystal": -0.97}]}}}, "second_code": {"method": "Our DFT code repeated the stable states in r²SCAN+rVV10 as single points on VASP's structures and spins, with its own PAW files and its own energies of the elements. It then searched each for a lower electronic state, with the spin free and the atoms held. The structures, the band edges, any change in a larger supercell and any hydrogen-like estimate are taken from the first calculation, so those aren't checked.", "levels_above_valence_band": {"(+2/+1)": {"VASP_eV": 0.57, "dft_eV": 0.57, "difference_as_percent_of_the_gap": 0.1}, "(+1/0)": {"VASP_eV": 0.92, "dft_eV": 0.92, "difference_as_percent_of_the_gap": 0.0}}, "formation_energy_from_the_elements_in_mid_gap": {"VASP_eV": 1.26, "dft_eV": 1.28, "difference_as_percent": 1.5}, "search_by_charge": {"+2": "It found no state more than 0.05 eV lower.", "+1": "It found no state more than 0.05 eV lower.", "0": "It found no state more than 0.05 eV lower."}}, "g0w0": {"method": "Our DFT code ran G₀W₀ from r²SCAN, without spin–orbit coupling, on the host's own cell, with a k-mesh of 4×4×4, and on the defect's closed shells, with the supercell's 54 sites and one k-point. A closed shell's quasiparticle gives the level with the atoms held, and our own code corrects that for the cell's size, taking its charge as a point. VASP's energy of the relaxation that follows is added where an electron leaves, and subtracted where one arrives. A level that takes several electrons at once is the mean of its steps. These levels weren't converged in the cell's size or checked against measurements, and a d or f level can depend strongly on the functional from which G₀W₀ starts.", "host's_gap_eV": 1.41, "levels": {"(+2/+1)": {"r²SCAN+rVV10's_level_as_percent_of_HSE06's_gap": 40, "G₀W₀'s_level_above_its_valence_band_eV": 0.7, "as_percent_of_its_gap": 49, "steps": [{"from_charge": 2, "to_charge": 1, "G₀W₀'s_level_with_the_atoms_held_eV": 0.8, "r²SCAN+rVV10's_relaxation_energy_eV": 0.14, "change_in_a_larger_supercell_eV": 0.03}]}}}}, "HSE06": {"method": {"name": "HSE06 supercell at one k-point, with the atoms relaxed from where r²SCAN+rVV10 left them after a search in PBEsol, and corrected for its size, with r²SCAN+rVV10's changes of energy in a larger supercell of 128 atoms at four k-points", "program": "Our DFT code, after the semilocal runs in VASP 6.6.1, with our own scripts for the search, the relaxations and the size correction", "known_error": "As it's run here, against 33 measured levels of 4d and 5d metals on a site (21 in Si or Ge), this method was 0.12 eV off on average, or 10% of the gap (32% at worst), and mostly too high, where guessing mid-gap is 26% off. Any that it didn't find in the gap (6) count as at its edge. That passed our mark. The tests of the method as it's run here weren't blind: the calculation, and our rules for which values count, were refined after results on those cases had been seen, though nothing was fitted to them."}, "values": {"host_band_gap_eV": 1.42, "stable_charges": [2, 1, 0], "transition_levels": [{"charges": "+2/+1", "above_valence_band_eV": 0.49, "below_conduction_band_eV": 0.92}, {"charges": "+1/0", "above_valence_band_eV": 0.92, "below_conduction_band_eV": 0.5}], "capture_of_a_carrier": {"check_of_the_relaxation_energy": {"method": "r²SCAN+rVV10 in VASP, on its own structures, corrected for each cell's size", "in_the_first_supercell_at_one_k_point_eV": 0.12, "in_128_atoms_with_four_k_points_eV": 0.13}, "charge_before": 0, "captures": "hole", "zero_phonon_line_eV": 0.92, "relaxation_energy_eV": 0.12, "mean_phonon_energy_meV": null, "huang_rhys_factor": null, "classical_barrier_to_nonradiative_capture_eV": null, "emission_peak_if_radiative_eV": 0.8, "emission_width_at_300_K_eV": 0.18}}}, "DD-RSH-CAM": {"method": {"name": "DD-RSH-CAM supercell at one k-point, with the atoms relaxed from where r²SCAN+rVV10 left them after a search in PBEsol, and corrected for its size, with r²SCAN+rVV10's changes of energy in a larger supercell of 128 atoms at four k-points", "program": "Our DFT code, after the semilocal runs in VASP 6.6.1, with our own scripts for the search, the relaxations and the size correction", "known_error": "As it's run here, against 31 measured levels of 4d and 5d metals on a site (21 in Si or Ge), this method was 0.17 eV off on average, or 13% of the gap (32% at worst), and mostly too high, where guessing mid-gap is 25% off. Any that it didn't find in the gap (6) count as at its edge. That passed our mark. It gave no value for 2 more. The tests of the method as it's run here weren't blind: the calculation, and our rules for which values count, were refined after results on those cases had been seen, though nothing was fitted to them."}, "values": {"host_band_gap_eV": 1.45, "stable_charges": [2, 1, 0], "transition_levels": [{"charges": "+2/+1", "above_valence_band_eV": 0.54, "below_conduction_band_eV": 0.91}, {"charges": "+1/0", "above_valence_band_eV": 0.94, "below_conduction_band_eV": 0.51}], "capture_of_a_carrier": {"check_of_the_relaxation_energy": {"method": "r²SCAN+rVV10 in VASP, on its own structures, corrected for each cell's size", "in_the_first_supercell_at_one_k_point_eV": 0.14, "in_128_atoms_with_four_k_points_eV": 0.12}, "charge_before": 2, "captures": "electron", "zero_phonon_line_eV": 0.91, "relaxation_energy_eV": 0.14, "mean_phonon_energy_meV": 36, "huang_rhys_factor": 3.8, "classical_barrier_to_nonradiative_capture_eV": 1.08, "emission_peak_if_radiative_eV": 0.77, "emission_width_at_300_K_eV": 0.21}}}}, "formation_energy_from_the_elements_in_mid_gap": {"about": "The guest comes from its element at 0 K, and any atom that it replaces returns to its own, so no compound limits their chemical potentials. The Fermi level is in the middle of HSE06's gap, and each method has its own lowest charge there. The elements have r²SCAN's structures and magnetic orders in each method, but for weak moments and moves worth under 0.05 eV, and any change that r²SCAN found in a larger supercell is added in each. Unless it's noted otherwise, the r²SCAN and rev-vdW-DF2 values are VASP's, shifted by our DFT code's difference from it on single points in r²SCAN. The HSE06 value comes from the same code and supercells as its levels, with no dispersion forces. The rev-vdW-DF2 value comes from single points in VASP on r²SCAN's structures and spins, at each charge within 0.5 eV of the lowest in r²SCAN. HSE06's and rev-vdW-DF2's formation energies haven't been checked against measurements. HSE06's value rests on elemental Ta, and a hybrid is poorly suited to a metal with partly filled d bands.", "r²SCAN+rVV10": {"program": "VASP, shifted towards our DFT code", "charge": 1, "energy_eV": 1.28}, "HSE06": {"program": "our DFT code", "charge": 1, "energy_eV": 1.22, "by_charge_with_fermi_level_at_valence_band_top_eV": {"+2": 0.02, "+1": 0.52, "0": 1.43}}, "rev-vdW-DF2": {"program": "VASP, shifted towards our DFT code", "charge": 1, "energy_eV": 1.25}, "agreement": {"on_the_sign": "they agree", "spread_eV": 0.06, "spread_as_percent_of_the_mean_size": 5}}, "explaining_quantities": {"about": "These are for the first supercell, and the charges that came out stable, except those whose energy is only an estimate. Each functional relaxes from the last one's structure, and stops once it's predicted to gain under 8 meV more (16 in r²SCAN, after its first step), so distances may be a few hundredths of an Å off its own minimum, or still the last one's. One k-point can split bonds that should be equal, by as much as 6% for a soft centre in a narrow gap, and so a splitting of that size doesn't show a real distortion. A guest's move off its site may be false too. Orbitals are Kohn–Sham ones at the supercell's one k-point, which misses the band edges, and count from that functional's own valence-band top with no correction for the cell's charge, so they aren't transition levels. The nearest atoms needn't all be bonded.", "host_band_edges_on_r²SCAN+rVV10's_structure_with_the_mean_potentials_aligned": {"r²SCAN+rVV10": {"valence_band_top_eV": 0.0, "conduction_band_bottom_eV": 1.06}, "HSE06": {"valence_band_top_eV": -0.24, "conduction_band_bottom_eV": 1.18}}, "host_static_permittivity_in_r²SCAN_principal_values": [12.5, 12.5, 12.5], "r²SCAN+rVV10": {"moments_and_shares": "within VASP's atomic spheres", "nearest_atoms_of_the_replaced_atom_Å": {"P": [2.54, 2.55, 2.55, 2.55]}, "by_charge": {"+2": {"nearest_atoms_Å": {"P": [2.41, 2.41, 2.43, 2.43]}, "guest_off_its_site_Å": 0.05, "largest_move_of_a_host_atom_Å": 0.18, "the_cell's_moment_μB": 0, "highest_filled_orbital": {"eV": -0.25, "percent_on_the_guest": 2}, "lowest_empty_orbital": {"eV": 0.78, "percent_on_the_guest": 64}}, "+1": {"nearest_atoms_Å": {"P": [2.44, 2.44, 2.44, 2.44]}, "guest_off_its_site_Å": 0.05, "largest_move_of_a_host_atom_Å": 0.14, "the_cell's_moment_μB": 1, "moment_on_the_guest_μB": 0.57, "highest_filled_orbital": {"eV": 0.54, "percent_on_the_guest": 64}, "lowest_empty_orbital": {"eV": 0.89, "percent_on_the_guest": 65}}, "0": {"nearest_atoms_Å": {"P": [2.45, 2.45, 2.46, 2.46]}, "guest_off_its_site_Å": 0.03, "largest_move_of_a_host_atom_Å": 0.1, "the_cell's_moment_μB": 2, "moment_on_the_guest_μB": 1.06, "highest_filled_orbital": {"eV": 0.74, "percent_on_the_guest": 65}, "lowest_empty_orbital": {"eV": 1.69, "percent_on_the_guest": 37}}}}, "HSE06": {"moments_and_shares": "Hirshfeld's and Voronoi's, in our DFT code", "nearest_atoms_of_the_replaced_atom_Å": {"P": [2.54, 2.55, 2.55, 2.55]}, "by_charge": {"+2": {"nearest_atoms_Å": {"P": [2.4, 2.4, 2.42, 2.42]}, "guest_off_its_site_Å": 0.06, "largest_move_of_a_host_atom_Å": 0.2, "the_cell's_moment_μB": 0, "highest_filled_orbital": {"eV": -0.3, "percent_on_the_guest": 2}, "lowest_empty_orbital": {"eV": 1.21, "percent_on_the_guest": 44}}, "+1": {"no_atom_moved_in_this_functional": true, "nearest_atoms_Å": {"P": [2.44, 2.44, 2.44, 2.44]}, "guest_off_its_site_Å": 0.05, "largest_move_of_a_host_atom_Å": 0.14, "the_cell's_moment_μB": 1, "moment_on_the_guest_μB": 0.69, "highest_filled_orbital": {"eV": 0.45, "percent_on_the_guest": 45}, "lowest_empty_orbital": {"eV": 1.39, "percent_on_the_guest": 46}}, "0": {"no_atom_moved_in_this_functional": true, "nearest_atoms_Å": {"P": [2.45, 2.45, 2.46, 2.46]}, "guest_off_its_site_Å": 0.03, "largest_move_of_a_host_atom_Å": 0.1, "the_cell's_moment_μB": 2, "moment_on_the_guest_μB": 1.31, "highest_filled_orbital": {"eV": 0.73, "percent_on_the_guest": 47}, "lowest_empty_orbital": {"eV": 2.14, "percent_on_the_guest": 26}}}}, "DD-RSH-CAM": {"moments_and_shares": "Hirshfeld's and Voronoi's, in our DFT code", "nearest_atoms_of_the_replaced_atom_Å": {"P": [2.54, 2.55, 2.55, 2.55]}, "by_charge": {"+2": {"nearest_atoms_Å": {"P": [2.39, 2.4, 2.41, 2.41]}, "guest_off_its_site_Å": 0.07, "largest_move_of_a_host_atom_Å": 0.2, "the_cell's_moment_μB": 0, "highest_filled_orbital": {"eV": -0.29, "percent_on_the_guest": 2}, "lowest_empty_orbital": {"eV": 1.32, "percent_on_the_guest": 43}}, "+1": {"nearest_atoms_Å": {"P": [2.43, 2.43, 2.43, 2.43]}, "guest_off_its_site_Å": 0.05, "largest_move_of_a_host_atom_Å": 0.15, "the_cell's_moment_μB": 1, "moment_on_the_guest_μB": 0.7, "highest_filled_orbital": {"eV": 0.38, "percent_on_the_guest": 44}, "lowest_empty_orbital": {"eV": 1.46, "percent_on_the_guest": 45}}, "0": {"nearest_atoms_Å": {"P": [2.45, 2.45, 2.46, 2.46]}, "guest_off_its_site_Å": 0.03, "largest_move_of_a_host_atom_Å": 0.11, "the_cell's_moment_μB": 2, "moment_on_the_guest_μB": 1.32, "highest_filled_orbital": {"eV": 0.63, "percent_on_the_guest": 47}, "lowest_empty_orbital": {"eV": 2.21, "percent_on_the_guest": 26}}}}}, "structure": {"host": {"relaxed_in": "r²SCAN+rVV10", "relaxed_by": "our DFT code", "cell": {"a": 5.886}, "sites": [["In", "4a", 0, 0, 0], ["P", "4c", 0.25, 0.25, 0.25]], "starting_structure": "a measured one from the Crystallography Open Database"}, "defect_in_r²SCAN+rVV10": {"supercell_vectors_Å": [[-8.829, 0.0, 8.829], [0.0, 8.829, 8.829], [-8.829, 8.829, 0.0]], "the_16_nearest_atoms_from_the_guest_by_charge_Å": {"+2": [["P", -1.37, 1.43, -1.37], ["P", 1.37, 1.45, 1.36], ["P", -1.43, -1.36, 1.41], ["P", 1.42, -1.36, -1.43], ["In", 2.97, -2.91, 0.04], ["In", 0.04, -2.92, 2.96], ["In", -2.98, -2.92, -0.06], ["In", -0.05, -2.91, -2.98], ["In", 2.96, 0.02, 2.96], ["In", -2.97, 0.1, 2.96], ["In", 2.96, 0.1, -2.98], ["In", -2.97, 0.02, -2.97], ["In", -0.06, 3.02, 2.96], ["In", 2.96, 3.02, -0.07], ["In", 0.05, 3.02, -2.97], ["In", -2.97, 3.02, 0.05]], "+1": [["P", -1.4, 1.44, -1.39], ["P", 1.39, 1.44, 1.39], ["P", 1.44, -1.38, -1.4], ["P", -1.46, -1.38, 1.4], ["In", 0.02, -2.9, 2.94], ["In", -0.03, -2.9, -2.95], ["In", 2.96, -2.92, 0.02], ["In", -2.97, -2.92, -0.03], ["In", 2.95, 0.03, 2.95], ["In", 2.94, 0.07, -2.95], ["In", -2.96, 0.07, 2.95], ["In", -2.96, 0.03, -2.95], ["In", 2.93, 2.99, -0.03], ["In", -2.95, 2.99, 0.03], ["In", -0.04, 3.0, 2.95], ["In", 0.03, 3.0, -2.96]], "0": [["P", 1.42, -1.4, -1.42], ["P", -1.42, -1.4, 1.42], ["P", 1.41, 1.44, 1.41], ["P", -1.41, 1.44, -1.41], ["In", 2.94, -2.92, 0.0], ["In", -0.01, -2.91, -2.94], ["In", 0.0, -2.92, 2.94], ["In", -2.94, -2.91, -0.01], ["In", -2.94, 0.03, 2.93], ["In", 2.93, 0.03, -2.94], ["In", 2.94, 0.03, 2.94], ["In", -2.94, 0.03, -2.94], ["In", -0.01, 2.97, 2.93], ["In", 2.93, 2.97, -0.01], ["In", -2.94, 2.97, 0.01], ["In", 0.0, 2.97, -2.94]]}}}, "notes": {"on all the methods": ["Charges from +2 to −4 were calculated, in a supercell of 54 atoms whose images lie 12.5 Å apart. There, at one mean-value k-point, away from Γ, VASP relaxed 41 defect structures with PBEsol, and then, with r²SCAN+rVV10, the best at each charge that the defect held. A relaxation stops, often at its first step in the second functional, once it is predicted to gain under 4 meV more in the first or 8 meV in the second (16 after its first step), and that gain is counted. One that runs out of steps may have up to 50 meV left. The size correction (after Kumagai and Oba) uses a static permittivity of 12.5. Of the structures in PBEsol, 12 began from random distortions, at charges of +2, +1 and 0. Where PBEsol left other forms near the best there, the lowest few were relaxed in r²SCAN+rVV10 too. That stage found no clearly lower state that is counted.", "Only the nearest neighbours are listed, so longer bonds may be left out.", "Every value leaves out spin–orbit coupling, which in r²SCAN+rVV10 narrows the host's gap by 0.03 eV (3%). It is strong in the 5d shell of Ta, so any level or spin that involves that shell is less sure.", "The host was relaxed with its symmetry kept. On a coarser k-mesh that both codes took, VASP's gap with the supercell's PAW files differs from our DFT code's in HSE06 by −0.004 eV (−0.2%), and in DD-RSH-CAM by −0.016 eV (−1.1%).", "DD-RSH-CAM's share of exact exchange comes from the electronic permittivity in r²SCAN, and wasn't made self-consistent. Fitted to the screening in the random-phase approximation on r²SCAN's bands, its inverse range is 1.20 Å⁻¹.", "The search can still miss a lower structure. In 91 settled defects of a random sample, twelve further random starting structures at each charge that they held lowered the least energy at some Fermi level by over 0.1 eV in 11, in r²SCAN's first supercell. The median of those falls was 0.4 eV (17% of the gap), and the largest 1.9 eV. Counting unstable charges too, 27 of 424 states fell by over 0.1 eV. This record's values include no such further random structures.", "To scale any error here, 0.1 eV is 7.1% of this crystal's gap in HSE06. The tests and other runs of ours that the methods' notes cite mostly used earlier builds of the programs."], "on r²SCAN+rVV10": ["Aligned by the mean electrostatic potential, HSE06's valence-band top lies 0.24 eV below r²SCAN+rVV10's, and its conduction-band bottom 0.12 eV above r²SCAN+rVV10's, whose gap is 1.06 eV with the supercell's settings. Unless it is said below, a deep level stays put while those edges move, so its depth changes by that edge's shift.", "With r²SCAN+rVV10, VASP also relaxed the states that are stable or nearly so in a larger supercell, of 128 atoms whose images lie 16.6 Å apart, and corrected them likewise. That changed their energies by −0.01 eV at +2, +0.02 eV at +1 and +0.03 eV at 0. In that cell they and the perfect crystal were last relaxed with four k-points in place of one, which by itself changed their energies by up to 0.02 eV. The results include those changes, while the structures and the relaxation that follows a capture are the first cell's. Any other charge takes the change of the nearest one that was repeated. Counting from the valence-band top, the first cell alone gave (+2/+1) at 0.54 eV; (+1/0) at 0.91 eV.", "At a charge of +2, it has 4 P at 2.42 Å, where In had 4 P at 2.55 Å. At a charge of +1, with one unpaired electron and 72% of the atoms' spin on one Ta, it has 4 P at 2.44 Å, where In had 4 P at 2.55 Å. At a charge of 0, with two unpaired electrons and 71% of the atoms' spin on one Ta, it has 4 P at 2.45 Å, where In had 4 P at 2.55 Å.", "At a charge of +2 the defect can capture an electron from the conduction-band bottom, which frees 0.84 eV. The atoms then move, by 1.4 amu^½ Å in mass-weighted distance, and give 0.14 eV to phonons, so the emission peaks at 0.71 eV. Of that relaxation, 0.03 eV is the correction for the cell's size, mostly for the ions' polarisation beyond it. The motion and its forces are only those within the cell. By the forces that set off that motion, the phonons' mean energy is 27 meV, and so the Huang–Rhys factor is 5.0. That makes the band 0.14 eV wide at half its height in the cold, and 0.21 eV at 300 K. The two states' parabolas cross 0.93 eV up, which is the classical barrier to capture without light. Any error in HSE06's gap passes into these energies. Stiff modes rule the phonons' mean energy, so the Huang–Rhys factor is a lower bound. This isn't the light of a transition within Ta's own d or f shells, which wasn't calculated. In our tests of an earlier version of this method in GaN, emission peaks were 0.15 to 0.9 eV too low, or 4 to 26% of its gap.", "Where Ta has a partly filled d or f shell, its levels are less sure, since r²SCAN misplaces such a shell.", "With the Fermi level at the valence-band top, the formation energy is 7.14 eV at a charge of −2, 10.00 eV at −3 and 12.91 eV at −4. By these runs those charges are never stable, and in a larger cell the defect may not keep them.", "The chemical potentials rest on energies at 0 K in r²SCAN+rVV10, by our DFT code, of the elements, the host and any competing phases, each relaxed within its symmetry and searched for lower magnetic states in small cells. Those phases were picked from lists of known and predicted crystals by earlier calculations and learned potentials' estimates, so one may have been missed. Unmeasured cells that seem to be only the host with a little of the guest weren't counted.", "The formation energy depends only on the difference between the two chemical potentials, and other pairs may give the same."], "on HSE06": ["Our DFT code then relaxed the perfect cell and seven of the defect's structures in HSE06, on the same lattice but without dispersion forces. The perfect cell's atoms hardly moved. The valence-band top is the perfect cell's highest level, moved by HSE06's step from its k-point to the true top, and the gap of 1.4 eV is HSE06's by our DFT code.", "At each structure's end our DFT code searched for a lower electronic state, with the net spin free. The atoms were held in that search, so it can miss a state that is lower only once they have moved. For the states that count it found none more than 0.03 eV lower.", "With r²SCAN+rVV10, VASP also relaxed the states that are stable or nearly so in a larger supercell, of 128 atoms whose images lie 16.6 Å apart, and corrected them likewise. That changed their energies by −0.01 eV at +2, +0.02 eV at +1 and +0.03 eV at 0. In that cell they and the perfect crystal were last relaxed with four k-points in place of one, which by itself changed their energies by up to 0.02 eV. HSE06 wasn't run in that cell, and its energies at those charges are given the same changes. Any other charge takes the change of the nearest one that was repeated.", "As the Fermi level rises through the gap, the defect's charge goes from +2 to +1, then 0. (+2/+1) lies 0.49 eV above the valence-band top and 0.92 eV below the conduction-band bottom. (+1/0) lies 0.92 eV above the valence-band top and 0.50 eV below the conduction-band bottom. No negative state was found to be stable in the gap.", "Counting from the valence-band top, the study from r²SCAN+rVV10's energies, in the same gap, has (+2/+1) at 0.57 eV; (+1/0) at 0.92 eV.", "At a charge of +2, it has 4 P at 2.41 Å, where In had 4 P at 2.55 Å. At a charge of +1, with one unpaired electron and 69% of the atoms' spin on one Ta, it has 4 P at 2.44 Å, where In had 4 P at 2.55 Å. At a charge of 0, with two unpaired electrons and 65% of the atoms' spin on one Ta, it has 4 P at 2.45 Å, where In had 4 P at 2.55 Å.", "The defect's own relaxation in HSE06 gained 0.00 eV at +2, 0.00 eV at +1, 0.00 eV at 0, 0.01 eV at −1, 0.00 eV at −2, 0.01 eV at −3 and 0.06 eV at −4.", "At a charge of 0 the defect can capture a hole from the valence-band top, which frees 0.92 eV. The atoms then move, by 1.3 amu^½ Å in mass-weighted distance, and give 0.12 eV to phonons, so the emission peaks at 0.80 eV. Of that relaxation, 0.05 eV is the correction for the cell's size, mostly for the ions' polarisation beyond it. The motion and its forces are only those within the cell. They relax too little within the cell for the phonons' energy to be told from noise, but by a classical estimate the band is 0.18 eV wide at half its height at 300 K. As it came, that energy is 31 meV, for a Huang–Rhys factor of 3.8, which is only for information. The two states' parabolas cross 1.4 eV up, which is the classical barrier to capture without light. Any error in HSE06's gap passes into these energies. This isn't the light of a transition within Ta's own d or f shells, which wasn't calculated. With so little relaxation the barrier can't be told from noise either. This hybrid's light, as it's calculated here, wasn't checked against measurement.", "Where Ta has a partly filled d or f shell, its levels are less sure, since its starting structures and spins come from semilocal functionals, and a hybrid too can misplace such a shell."], "on DD-RSH-CAM": ["Our DFT code then relaxed the perfect cell and seven of the defect's structures in DD-RSH-CAM, on the same lattice but without dispersion forces. The perfect cell's atoms hardly moved. The valence-band top is the perfect cell's highest level, moved by DD-RSH-CAM's step from its k-point to the true top, and the gap of 1.5 eV is DD-RSH-CAM's by our DFT code. DD-RSH-CAM's share of exact exchange falls from 100% at short range to 10% at long range, which is the inverse of the crystal's electronic permittivity, and is half way between at 0.4 Å.", "At each structure's end our DFT code searched for a lower electronic state, with the net spin free. The atoms were held in that search, so it can miss a state that is lower only once they have moved. For the states that count it found none more than 0.03 eV lower.", "With r²SCAN+rVV10, VASP also relaxed the states that are stable or nearly so in a larger supercell, of 128 atoms whose images lie 16.6 Å apart, and corrected them likewise. That changed their energies by −0.01 eV at +2, +0.02 eV at +1 and +0.03 eV at 0. In that cell they and the perfect crystal were last relaxed with four k-points in place of one, which by itself changed their energies by up to 0.02 eV. DD-RSH-CAM wasn't run in that cell, and its energies at those charges are given the same changes. Any other charge takes the change of the nearest one that was repeated.", "As the Fermi level rises through the gap, the defect's charge goes from +2 to +1, then 0. (+2/+1) lies 0.54 eV above the valence-band top and 0.91 eV below the conduction-band bottom. (+1/0) lies 0.94 eV above the valence-band top and 0.51 eV below the conduction-band bottom. No negative state was found to be stable in the gap.", "Counting from the valence-band top, the study from r²SCAN+rVV10's energies, in HSE06's gap of 1.4 eV, has (+2/+1) at 0.57 eV; (+1/0) at 0.92 eV. That puts (+2/+1) 0.84 eV and (+1/0) 0.50 eV below HSE06's conduction-band bottom.", "At a charge of +2, it has 4 P at 2.40 Å, where In had 4 P at 2.55 Å. At a charge of +1, with one unpaired electron and 70% of the atoms' spin on one Ta, it has 4 P at 2.43 Å, where In had 4 P at 2.55 Å. At a charge of 0, with two unpaired electrons and 66% of the atoms' spin on one Ta, it has 4 P at 2.45 Å, where In had 4 P at 2.55 Å.", "The defect's own relaxation in DD-RSH-CAM gained 0.01 eV at +2, 0.00 eV at +1, 0.00 eV at 0, 0.01 eV at −1, 0.00 eV at −2, 0.01 eV at −3 and 0.02 eV at −4.", "At a charge of +2 the defect can capture an electron from the conduction-band bottom, which frees 0.91 eV. The atoms then move, by 1.4 amu^½ Å in mass-weighted distance, and give 0.14 eV to phonons, so the emission peaks at 0.77 eV. Of that relaxation, 0.03 eV is the correction for the cell's size, mostly for the ions' polarisation beyond it. The motion and its forces are only those within the cell. By the forces that set off that motion, the phonons' mean energy is 36 meV, and so the Huang–Rhys factor is 3.8. That makes the band 0.17 eV wide at half its height in the cold, and 0.21 eV at 300 K. The two states' parabolas cross 1.1 eV up, which is the classical barrier to capture without light. Any error in DD-RSH-CAM's gap passes into these energies. Stiff modes rule the phonons' mean energy, so the Huang–Rhys factor is a lower bound. This isn't the light of a transition within Ta's own d or f shells, which wasn't calculated. This hybrid's light, as it's calculated here, wasn't checked against measurement.", "Where Ta has a partly filled d or f shell, its levels are less sure, since its starting structures and spins come from semilocal functionals, and a hybrid too can misplace such a shell."]}, "run_times": ["HSE06 single point, with a search for lower states, in our DFT code (54 atoms): 141 s on 8 vCPUs (AMD EPYC).", "HSE06 relaxation, with a search for lower states, in our DFT code (54 atoms): 51 s on 8 vCPUs (AMD EPYC).", "HSE06 band edges of the host in our DFT code (2 atoms): 5 s on 16 vCPUs (AMD EPYC).", "HSE06 relaxation, with a search for lower states, in our DFT code, 8 runs (54 atoms): 9 to 47 s each on one H200.", "DD-RSH-CAM single point, with a search for lower states, in our DFT code (54 atoms): 185 s on 8 vCPUs (AMD EPYC).", "DD-RSH-CAM relaxation, with a search for lower states, in our DFT code (54 atoms): 76 s on 8 vCPUs (AMD EPYC).", "DD-RSH-CAM band edges of the host in our DFT code (2 atoms): 6 s on 16 vCPUs (AMD EPYC).", "DD-RSH-CAM relaxation, with a search for lower states, in our DFT code, 7 runs (54 atoms): 23 to 36 s each on one H200.", "HSE06 single point, with a search for lower states, in our DFT code (54 atoms): 25 s on one H200.", "DD-RSH-CAM single point, with a search for lower states, in our DFT code (54 atoms): 30 s on one H200.", "HSE06 single point of a reference in our DFT code, 2 runs (1 atoms): 13 to 15 s each on 8 vCPUs (AMD EPYC).", "r²SCAN+rVV10 single point, with a search for lower states, in our DFT code, 4 runs (54 atoms): 31 to 139 s each on 8 vCPUs (AMD EPYC).", "r²SCAN+rVV10 single point of a reference in our DFT code, 2 runs (1 atoms): 3 to 4 s each on 8 vCPUs (AMD EPYC).", "G₀W₀ of the host in our DFT code (2 atoms): 5 s on 16 vCPUs (AMD EPYC).", "G₀W₀ of a doped supercell in our DFT code (54 atoms): 54 s on 16 vCPUs (AMD EPYC)."]}